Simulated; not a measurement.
{"formula": "PbCd(CO3)2", "space_group": "R-3", "property": "refractive index and optical absorption", "method": {"name": "r²SCAN by independent particles, moved to HSE06's gap, without excitons, local fields, phonons or spin–orbit coupling", "program": "dft", "known_error": "In our tests on 54 crystals with direct gaps over 1.2 eV, it missed the refractive index measured below the gap by 3% on average, while Abbe numbers were about a quarter too high, and absorption near the edge was often only half the measured."}, "notes": ["Local fields, which are strong in a molecule or a molecular ion, would lower the index most along its bonds, and can halve the birefringence, though they hardly changed a carbonate's. If p, d or f levels of Pb form a band edge, spin–orbit coupling mixes them, which can brighten a weak or forbidden transition, though not one that parity forbids, and can shrink the spread between polarisations.", "The onsets share the error of HSE06's gap. In our tests on 56 compounds of Tl, Pb or Bi, HSE06 without spin–orbit coupling missed the measured gap by 0.5 eV on average, and was usually too wide.", "Coordinates of k are in the reciprocal axes of the conventional cell.", "The remaining notes are on the crystal's structure and ground state.", "The gap in r²SCAN is typically 20 to 30% too narrow, by our tests.", "With spin–orbit coupling a gap in r²SCAN is usually too narrow, so it needn't be nearer the real one than the gap without."], "caution": "Some of these results are doubtful; see the notes after them.", "values": {"refractive_index_at_long_wavelengths": 1.83, "electronic_permittivity": 3.35, "refractive_index_at_589_nm": 1.86, "refractive_index_at_589_nm_by_polarisation": {"across c": 1.93, "along c": 1.73}, "birefringence_at_long_wavelengths": 0.184, "birefringence_at_589_nm": 0.198, "abbe_number": 36, "onset_of_direct_absorption_at_1_per_μm_eV": 5.4, "onset_above_band_gap_eV": 0.47, "onset_of_direct_absorption_at_10_per_μm_eV": 5.7, "direct_absorption_at_589_nm_per_μm": 0, "efficiency_of_an_ideal_solar_cell_0.5_μm_thick_by_direct_absorption_percent": 0.0}, "structure": {"cell": {"a": 5.103, "c": 17.366}, "sites": [["Pb", "3a", 0, 0, 0], ["Cd", "3b", 0, 0, 0.5], ["C", "6c", 0, 0, 0.2436], ["O", "18f", 0.031, 0.2663, 0.2447]], "relaxed_in": "r²SCAN", "starting_structure": "a calculated one, made by putting other elements into a structure from the Materials Project or the Crystallography Open Database and relaxing it with the learned potential PET-OMat"}, "ground_state": {"method": "r²SCAN", "program": "dft", "energy_above_hull_meV_per_atom": 17, "magnetic_order": "none"}, "notes_on_the_results": {"notes": ["Every transition is moved up by 1.10 eV, which makes the least direct gap 5.38 eV, as in HSE06. The band gap in HSE06 is 4.93 eV, and without phonons nothing is absorbed between the two.", "The transition across r²SCAN's least direct gap, at the zone-boundary point k = (0, 0, 1.5), is weak: its Kane energy 2|p|²/m is 0.79 eV, as a mean over polarisations (0.00 across c and 2.4 along c). The first transition at that point whose mean Kane energy is 1 eV or more lies 1.38 eV higher.", "Some polarisation reaches 1 per μm at 5.38 eV, and at 5.64 eV all of them do, a spread of 0.25 eV. By axis, it is first reached at 5.64 eV across c and 5.38 eV along c.", "Up to 12 eV, the mean ε₂, smoothed by 0.1 eV, has peaks of 2.8 at 6.0 eV, 3.2 at 6.6 eV and 5.5 at 7.8 eV.", "Spin–orbit coupling, which is left out, narrows the least direct gap by 0.39 eV, and may move the onsets by as much."]}, "run_times": {"this_property": ["HSE06 single point with band energies (10 atoms, 50 k-points, bands at 3 k-points): 12 s on 16 vCPUs (Intel Xeon).", "r²SCAN single point with independent-particle optics (10 atoms, 196 k-points, 69 bands, k·p interpolation between the k-points): 20 s on 4 vCPUs (AMD EPYC).", "r²SCAN single point with independent-particle optics (10 atoms, 196 k-points, 1 k-point for the optics, 18 empty bands): 7 s on 4 vCPUs (AMD EPYC).", "Together these used 5.0 vCPU-minutes."]}}